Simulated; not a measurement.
{"molecule": "MoCl(CO)", "what": "The cross section and rate for the ionisation of carbonylchloromolybdenum by electrons, with its polarisability, in the gas", "formula": "CClMoO", "ligands": {"CO": "carbonyl"}, "about": "Each species is calculated as one molecule in vacuum, in its lowest form found. Molecules are chosen to fill series, and some have never been made.", "series": ["The ions of MCl(CO), in the gas", "The ions of Mo(CO)X, in the gas", "The ions of MoClL (L neutral), in the gas", "The ions of MoClₙ(CO), in the gas", "The ions of MoCl(CO)ₙ, in the gas"], "method": {"structure": "The lowest form found of the neutral, a sextet, from starts that the learned potential OrbMol-v2 proposed. It was relaxed in ωB97X-D3(BJ), in PySCF.", "cross_section": "The binary-encounter-Bethe (BEB) model of Kim and Rudd (Phys. Rev. A 50, 3954), a formula with no fitted constant, on the binding and kinetic energies of Hartree–Fock orbitals from PySCF 2.15.1. Those are in def2-TZVP. The level with the largest share (99%) of the orbital that ωB97X-D3(BJ)'s ion lacks is moved to ωB97M-V's vertical ionisation energy, as is any that lies above that, and the others keep Hartree–Fock's energies, which are often too deep. The rates depend strongly on those levels, so they're rougher than the peak. It's the total over all the ions that a collision gives, but leaves out excitation followed by autoionisation. Orbitals of like energies are listed together. Atoms beyond Ne have that basis uncontracted, and SBKJC core potentials, after Huo and Kim (Chem. Phys. Lett. 319, 576). Ionisation from those cores is left out.", "on_G₀W₀'s_levels": "The same sum, on ωB97X-D3(BJ)'s orbitals in that basis, with their binding energies from PySCF's G₀W₀ (density-fitted, by analytic continuation), and with no level moved. Each estimates a band of the photoelectron spectrum, without spin–orbit coupling, though beyond about 20 eV a real band often breaks up into satellites. Levels that DFT puts deeper than 40 eV only keep DFT's energies, and are marked so. A level's make-up is Löwdin's, in the free atoms' orbitals. Each spin has levels of its own, which only roughly stand for the ion's multiplets.", "dipole_and_polarisability": "ωB97M-V without its VV10 term, in PySCF, with all electrons in x2c-TZVPPall and diffuse functions. The polarisability is the electronic part alone, from the dipole in small static fields."}, "checks_against_measurements": ["On 1 measured peak cross section of a transition metal's compound, BEB on Hartree–Fock's levels is off by 0.30 Å² (2.0%), but that is too few to judge. BEB on G₀W₀'s levels is off by 9.7%.", "The rates, and the cross sections away from the peak, aren't checked.", "On 23 measured first photoelectron bands of transition metals' compounds (mostly closed shells), G₀W₀ is off by a mean of 0.25 eV (2.6%) and at most 0.7 eV, which passes the limit of 5% that was set beforehand. Their deeper levels aren't checked.", "On 16 measured polarisabilities (of hydrides, halides, three metallocenes and OsO4), ωB97M-V is off by a mean of 0.31 Å³ (3.6%), which passes the limit of 6% that was set beforehand, as do its trends. It had no case like this one, so this counts as unchecked."], "vertical_ionisation_energy_eV": {"ωB97M-V": 8.35, "PBE0-D3(BJ)": 8.52, "r²SCAN-D4": 8.68, "B2GP-PLYP-D3(BJ)": 8.43, "CCSD(T)": 8.52}, "Hartree–Fock_orbitals_[binding_eV,kinetic_eV,electrons]": [[9.1, 30.2, 1, "moved to the ionisation energy"], [9.8, 39.6, 2], [11.2, 52.5, 2], [11.4, 22.1, 2], [12.4, 27.5, 2], [12.4, 31.4, 2], [18.0, 50.0, 3], [18.7, 45.3, 1], [19.0, 55.1, 2], [23.0, 70.3, 2], [27.7, 15.4, 2], [42.3, 78.2, 2], [45.8, 51.3, 2], [46.8, 49.6, 1], [53.6, 49.2, 3], [78.3, 33.1, 1], [83.9, 32.2, 1], [310.6, 436.2, 2], [563.4, 794.5, 2]], "BEB_cross_section_Å²": {"10 eV": 0.203, "12 eV": 0.782, "15 eV": 2.39, "20 eV": 4.72, "30 eV": 7.91, "50 eV": 10.4, "70 eV": 10.9, "100 eV": 10.7, "200 eV": 8.54, "500 eV": 5.08, "1000 eV": 3.09}, "its_peak": {"eV": 74, "Å²": 10.9}, "BEB_rate_coefficient_for_Maxwellian_electrons_m³_per_s": {"kT = 2 eV": {"value": 4.4e-16, "with_the_methods'_highest_and_lowest_ionisation_energies": [4e-16, 4.4e-16]}, "kT = 3 eV": {"value": 3.1e-15, "with_the_methods'_highest_and_lowest_ionisation_energies": [3e-15, 3.1e-15]}, "kT = 5 eV": {"value": 1.8e-14, "with_the_methods'_highest_and_lowest_ionisation_energies": [1.7e-14, 1.8e-14]}, "kT = 10 eV": {"value": 8.3e-14, "with_the_methods'_highest_and_lowest_ionisation_energies": [8.2e-14, 8.3e-14]}}, "on_G₀W₀'s_levels": {"G₀W₀_levels_[binding_eV,kinetic_eV,electrons,make-up]": [[8.6, 31.8, 1, "49% Mo 4d, 40% Mo 5s"], [8.9, 44.3, 2, "54% Mo 4d, 27% Cl 3p"], [9.4, 52.2, 2, "99% Mo 4d"], [11.0, 22.5, 2, "93% Cl 3p"], [11.6, 27.6, 3, "76% Cl 3p"], [12.0, 29.2, 1, "80% Cl 3p"], [15.8, 47.1, 1, "30% C 2s, 27% C 2p"], [16.5, 47.9, 1, "25% C 2p, 25% C 2s"], [16.6, 53.5, 2, "67% O 2p, 30% C 2p"], [17.0, 54.6, 2, "68% O 2p, 28% C 2p"], [19.9, 69.5, 2, "52% O 2p, 20% O 2s"], [23.5, 15.5, 2, "91% Cl 3s"], [35.9, 79.3, 2, "57% O 2s"], [43.4, 50.5, 3, "99% Mo 4p", "DFT's"], [46.7, 49.8, 3, "99% Mo 4p", "DFT's"], [70.8, 33.2, 1, "98% Mo 4s", "DFT's"], [73.5, 33.0, 1, "98% Mo 4s", "DFT's"], [283.6, 435.4, 2, "99% C 1s", "DFT's"], [526.3, 793.7, 2, "100% O 1s", "DFT's"]], "BEB_cross_section_Å²": {"10 eV": 0.351, "12 eV": 1.26, "15 eV": 3.15, "20 eV": 5.86, "30 eV": 9.45, "50 eV": 12.1, "70 eV": 12.6, "100 eV": 12.2, "200 eV": 9.66, "500 eV": 5.69, "1000 eV": 3.46}, "its_peak": {"eV": 70, "Å²": 12.6}, "BEB_rate_coefficient_for_Maxwellian_electrons_m³_per_s": {"kT = 2 eV": 6.2e-16, "kT = 3 eV": 4.2e-15, "kT = 5 eV": 2.3e-14, "kT = 10 eV": 1e-13}, "agreement": "Its first level, at 8.62 eV, is 3% above ωB97M-V's vertical ionisation energy without its spin–orbit shift. Its peak is 15% above that on Hartree–Fock's levels, and its rate at kT = 3 eV is 35% above theirs."}, "in_ωB97M-V": {"dipole_moment_D": 3.42, "mean_polarisability_Å³": 11.8}, "atoms_in_ωB97X-D3(BJ)_Å": "Mo 0.000 0.000 0.000; Cl 1.486 -1.536 0.891; C -1.352 1.397 -0.803; O -2.082 2.152 -1.233", "run_times": ["ωB97X-D3(BJ) relaxations of a neutral species, with its vibrations, and its single points in four functionals and with spin–orbit coupling, and its ions at that structure, its Hartree–Fock orbitals and its dipole in small fields, in PySCF (4 atoms): 897 s on 4 vCPUs (AMD EPYC).", "ωB97X-D3(BJ) single points of a neutral and its cation, with the neutral's Hartree–Fock orbitals and G0W0 levels, in PySCF (4 atoms): 51 s on 4 vCPUs (Intel Xeon)."]}